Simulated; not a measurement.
{"formula": "Hf(H2PO4)(PO4)·2H2O", "space_group": "P2_1", "property": "electronic permittivity and Born charges", "method": {"name": "HSE06 perturbation theory, with the ions held, on the structure from r²SCAN+rVV10", "program": "dft", "known_error": "In our tests of HSE06 on 19 crystals without moments, the electronic permittivity was typically 2% from the measured one, and at worst 35% too low, but no tested crystal was molecular or hydrogen-bonded."}, "notes": ["The indices and the reflectance, at normal incidence, hold well below the gap and above the vibrations, and the polarisability is by Clausius and Mossotti's relation. A single permittivity is a mean over directions, and the single index and the reflectance follow from the mean electronic permittivity. The principal indices are listed lowest first, and the birefringence is their spread.", "Tensors have x along a and y in the plane of a and b, and a Born tensor is that of the atom at its site's listed position, with a row for each direction of the field. An element's sites are numbered in the structure's order.", "The structure's stability wasn't tested in HSE06.", "The values leave out spin–orbit coupling.", "The remaining notes are on the crystal's structure and ground state.", "The gap in r²SCAN+rVV10 is typically 20 to 30% too narrow, by our tests."], "values": {"electronic_permittivity": 2.38, "refractive_index": 1.54, "principal_refractive_indices": [1.527, 1.532, 1.572], "birefringence": 0.045, "reflectance_below_the_gap": 0.046, "electronic_polarisability_Å3_per_formula_unit": 15.9, "electronic_permittivity_tensor": [[2.47, 0, 0], [0, 2.35, 0], [0, 0, 2.33]], "born_charges_e": [{"site": "Hf", "mean": 5.18, "tensor": [[5.71, -0.03, 0.28], [0.05, 5.34, -0.33], [-0.3, 0.03, 4.48]]}, {"site": "H1", "mean": 0.64, "tensor": [[0.38, 0.05, 0.23], [0.08, 0.43, 0.27], [0.26, 0.2, 1.13]]}, {"site": "H2", "mean": 0.53, "tensor": [[0.51, 0.07, -0.25], [0.02, 0.31, -0.08], [-0.24, -0.12, 0.75]]}, {"site": "H3", "mean": 0.53, "tensor": [[0.36, 0.05, 0.07], [0.07, 0.69, 0.19], [0.09, 0.16, 0.55]]}, {"site": "H4", "mean": 0.57, "tensor": [[0.28, -0.05, -0.09], [-0.06, 0.51, 0.27], [-0.11, 0.25, 0.9]]}, {"site": "H5", "mean": 0.71, "tensor": [[1.21, -0.27, 0.16], [-0.18, 0.41, -0.02], [0.38, -0.12, 0.5]]}, {"site": "H6", "mean": 0.77, "tensor": [[1.06, 0.48, 0.15], [0.66, 0.78, 0.17], [0.23, 0.19, 0.46]]}, {"site": "P1", "mean": 4.06, "tensor": [[4.25, 0.02, -0.28], [0.01, 4.5, 0.13], [0.2, -0.02, 3.43]]}, {"site": "P2", "mean": 3.55, "tensor": [[4.24, 0.12, -0.08], [-0.08, 2.85, 0.01], [-0.03, 0.46, 3.55]]}, {"site": "O1", "mean": -1.96, "tensor": [[-2.95, -0.02, 1.5], [0.08, -1.12, -0.11], [1.1, 0, -1.82]]}, {"site": "O2", "mean": -1.85, "tensor": [[-2.64, -0.39, -0.84], [-0.28, -0.97, -0.22], [-0.69, -0.25, -1.93]]}, {"site": "O3", "mean": -1.12, "tensor": [[-1.13, 0.08, -0.03], [0.06, -0.84, -0.23], [-0.19, 0, -1.38]]}, {"site": "O4", "mean": -2.04, "tensor": [[-1.06, 0.08, 0.03], [0.13, -3.51, 0.48], [-0.03, 0.5, -1.55]]}, {"site": "O5", "mean": -1.98, "tensor": [[-1.11, -0.08, -0.02], [-0.15, -3.52, -0.66], [-0.05, -0.61, -1.31]]}, {"site": "O6", "mean": -1.12, "tensor": [[-0.91, 0.29, -0.21], [0.33, -1.09, -0.02], [-0.25, 0, -1.35]]}, {"site": "O7", "mean": -1.32, "tensor": [[-1.3, -0.36, -0.06], [-0.31, -1.79, -0.03], [-0.11, -0.24, -0.88]]}, {"site": "O8", "mean": -1.34, "tensor": [[-1.41, -0.09, -0.32], [-0.04, -0.77, 0.16], [-0.36, 0.11, -1.83]]}, {"site": "O9", "mean": -1.87, "tensor": [[-2.67, -0.37, 1.16], [-0.35, -1.04, 0.27], [1.17, 0.33, -1.91]]}, {"site": "O10", "mean": -1.93, "tensor": [[-2.83, 0, -1.42], [0.06, -1.18, 0.11], [-1.04, 0, -1.79]]}]}, "structure": {"cell": {"a": 5.355, "b": 6.568, "c": 12.217, "beta": 100.97}, "sites": [["Hf", "2a", 0.1819, -0.0028, 0.3701], ["H", "2a", -0.0567, 0.1453, 0.9717], ["H", "2a", 0.0057, 0.0756, 0.0953], ["H", "2a", 0.1091, 0.4045, 0.1289], ["H", "2a", 0.168, 0.5719, 0.2223], ["H", "2a", 0.3554, 0.074, 0.0399], ["H", "2a", 0.5158, 0.9059, 0.8141], ["P", "2a", 0.2453, 0.4961, 0.4421], ["P", "2a", 0.3802, 0.5879, 0.8069], ["O", "2a", 0.0827, 0.5003, 0.5322], ["O", "2a", 0.1129, 0.5022, 0.7727], ["O", "2a", 0.0661, 0.1637, 0.0418], ["O", "2a", 0.1855, 0.6821, 0.3651], ["O", "2a", 0.186, 0.3077, 0.3689], ["O", "2a", 0.2131, 0.5244, 0.1529], ["O", "2a", 0.3548, 0.8238, 0.7952], ["O", "2a", 0.4655, 0.5287, 0.9324], ["O", "2a", 0.4298, 0.0042, 0.259], ["O", "2a", 0.4733, -0.0029, 0.5027]], "relaxed_in": "r²SCAN+rVV10", "starting_structure": "a calculated one from the Materials Project"}, "ground_state": {"method": "r²SCAN+rVV10", "program": "dft", "energy_above_hull_meV_per_atom": 12, "magnetic_order": "none"}, "notes_on_the_results": {"notes": ["Light that passes straight through the layers has indices of 1.532 and 1.572, which differ by 0.040."]}, "run_times": {"this_property": ["HSE06 single point (38 atoms, 9 k-points): 30 s on 16 vCPUs (Intel Xeon).", "HSE06 DFPT permittivity and Born charges with their ground state (38 atoms, 9 k-points, further k-points of its own for the field's response): 3.3 min on 16 vCPUs (Intel Xeon).", "Together these used 61 vCPU-minutes."]}}